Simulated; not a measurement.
{"material": "amorphous Si₅₆Al₃₈Ca₆ oxide", "nominal_atomic_percent": {"Al": 13.82, "Ca": 2.18, "O": 63.64, "Si": 20.36}, "how_its_cells_were_made": "The learned potential PET-MAD-S 1.6 cooled 6 melts of about 101 atoms (starting temperature 4000 to 4200 K) at 87 to 93 K/ps, with its pressure corrected to DFT's, to 45% of their starting temperature, and then to 300 K in a few ps. VASP, in r²SCAN+rVV10 without spin, then relaxed each glass's atoms and volume at 0 K. Springs kept the hot anions from pairing. So fast a quench leaves more disorder than a real glass has, and the composition may really crystallise or unmix.", "cell": "Number 6 of 6. One cell's values scatter about the glass's.", "atoms_in_the_cell": {"Al": 14, "Ca": 2, "O": 65, "Si": 21}, "structure": {"method": "A learned potential's quench, last relaxed in r²SCAN+rVV10 by our DFT code.", "cubic_cell_side_angstrom": 11.368, "positions_angstrom": {"Al": [[5.44, 11.32, 11.13], [4.25, 4.97, 5.48], [8.75, 5.9, 9.14], [0.1, 1.66, 6.47], [8.95, 10.81, 6.18], [10.13, 0.44, 8.72], [7.82, 10.48, 10.36], [9.17, 7.58, 6.36], [6.29, 9.01, 3.9], [8.06, 3.75, 2.33], [1.44, 7.71, 2.73], [6.24, 6.16, 2.68], [6.29, 8.29, 11.0], [4.19, 9.43, 6.14]], "Ca": [[7.4, 2.54, 10.24], [3.33, 1.67, 4.79]], "O": [[3.25, 4.28, 4.19], [4.62, 3.32, 6.08], [8.44, 0.6, 11.08], [7.24, 2.95, 6.08], [0.07, 2.5, 8.04], [4.72, 6.11, 1.88], [0.62, 8.01, 1.24], [9.24, 10.24, 9.1], [3.78, 11.02, 11.11], [9.4, 7.63, 1.31], [6.94, 7.43, 3.71], [10.55, 8.13, 10.33], [8.7, 3.31, 3.85], [3.16, 11.23, 2.36], [5.53, 5.83, 6.76], [8.65, 2.8, 0.98], [9.05, 1.92, 8.76], [9.33, 7.42, 8.25], [10.37, 0.3, 6.96], [8.54, 0.96, 4.94], [2.61, 7.15, 8.69], [6.24, 1.18, 3.35], [6.12, 3.73, 8.31], [7.42, 10.28, 4.26], [5.82, 1.46, 0.64], [9.47, 9.22, 6.05], [2.35, 1.68, 0.64], [1.56, 3.36, 2.57], [6.34, 3.53, 2.2], [3.3, 4.16, 0.79], [3.88, 10.55, 4.77], [11.3, 0.23, 9.95], [0.79, 6.85, 6.7], [4.05, 2.31, 2.5], [10.72, 1.11, 1.0], [7.55, 7.08, 6.25], [8.54, 0.48, 2.35], [5.05, 10.18, 7.45], [10.24, 10.0, 0.57], [0.5, 7.55, 4.12], [5.21, 9.6, 2.71], [3.1, 6.01, 6.22], [1.34, 1.61, 5.39], [7.88, 8.62, 10.11], [5.64, 5.62, 4.42], [2.79, 8.7, 3.03], [9.45, 4.5, 8.44], [2.78, 8.63, 6.58], [0.69, 5.03, 4.55], [1.33, 10.67, 0.6], [7.57, 11.1, 7.18], [6.85, 7.16, 0.83], [6.49, 9.99, 0.15], [9.98, 6.3, 5.55], [8.85, 5.76, 10.9], [7.05, 6.05, 8.99], [4.86, 7.99, 10.11], [5.38, 8.3, 5.35], [6.4, 0.06, 9.5], [4.51, 5.52, 9.28], [5.53, 1.36, 7.42], [2.99, 6.55, 11.24], [2.13, 5.94, 2.4], [9.83, 2.84, 6.27], [7.97, 5.48, 2.11]], "Si": [[3.35, 5.73, 1.21], [1.86, 4.65, 3.54], [6.13, 11.27, 7.82], [2.36, 7.16, 7.05], [8.34, 6.51, 0.86], [9.36, 8.61, 9.35], [10.62, 8.41, 0.58], [3.72, 9.96, 3.23], [3.72, 6.87, 9.81], [0.16, 6.46, 5.24], [2.69, 0.09, 0.82], [9.94, 3.07, 7.98], [2.77, 2.88, 1.6], [6.26, 6.84, 5.41], [11.27, 11.21, 0.12], [5.87, 2.84, 6.94], [9.12, 1.24, 1.05], [5.8, 5.38, 8.31], [8.56, 2.62, 5.26], [7.62, 0.35, 3.65], [5.62, 2.11, 2.13]]}}, "density": {"method": "The volume that VASP's r²SCAN+rVV10 gave after the learned potential's quench.", "known_error": "It was 4% from the measured density (root mean square) in 45 oxide glasses and dense films.", "g_per_cm3": 2.36}, "thermal_conductivity": {"method": "Calculated by the harmonic theory of Allen and Feldman, in r²SCAN+rVV10 without spin, by our plane-wave PAW DFT code. That relaxed the cell's atoms again at its volume, to 0.003 eV/Å, and found its force constants by perturbation theory, at 500 eV and Γ. They were interpolated to 4×4×4 wavevectors, with the long-ranged forces of the Born charges. A mode's diffusivity sums its couplings to the others by the heat flux, and we gave that sum's delta function a Gaussian's standard deviation of 1.4 meV, which is four spacings of the lower half of the modes. The modes have Bose–Einstein statistics, and the structure is frozen at every temperature. Anharmonicity, the long free paths of sound waves, any electrons' heat and a film's interfaces are left out.", "known_error": "It usually reads low, and it failed its check on films. For about 55 bulk oxide glasses at room temperature, it gave a median 0.8 of the measured value, and 0.65 to 1.1 for eight in ten. About a quarter of those were measured as diffusivities, which we multiplied by our own heat capacities. For 19 oxide and nitride films the median was 0.8 too, but that range was 0.5 to 1.6, and it predicted the changes between one laboratory's films no better than assuming none. In–Zn and In–Ga–Zn oxides read 0.45 to 0.75, and no oxide of Hf or Zr could be checked. Other temperatures are nearly unchecked, and the cold values can be much lower still, as Si₃N₄'s was at 100 K.", "at_300_k_w_per_m_k": 0.808, "along_x_y_and_z_at_300_k_w_per_m_k": [0.687, 0.852, 0.886], "by_temperature_w_per_m_k": {"100 K": 0.387, "150 K": 0.547, "200 K": 0.662, "250 K": 0.745, "300 K": 0.808, "400 K": 0.894, "500 K": 0.947, "600 K": 0.981}}, "dielectric_response": {"method": "Perturbation theory in r²SCAN+rVV10 by our DFT code, on a shifted 2×2×2 mesh, with the ions' part from the harmonic modes at Γ. One soft mode can dominate that part in a cell.", "known_error": "These weren't themselves checked against measurements. In 356 oxide cells both constants were a median 2% above those of a method in VASP, whose static constant erred by about 25% against measured oxides. That one was 1.6 to 1.8 times too high for five of nine films with much La or Zr, and only 0.4 to 0.6 of the four highest measured constants, those of Nb₂O₅, SrTa₂O₆, LaLuO₃ and a bismuth borate.", "electronic_dielectric_constant": 2.27, "static_dielectric_constant": 5.37, "mean_born_charges_e": {"Al": 2.65, "Ca": 2.35, "O": -1.64, "Si": 3.09}}, "run_times": ["r²SCAN+rVV10 relaxation, perturbation theory with a field and Allen–Feldman sums in our DFT code (102 atoms): 457 s on 16 vCPUs (AMD EPYC)."]}